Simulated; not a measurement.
{"formula": "ZnO", "crystal": "ZnO", "space_group": "P6_3mc", "property": "how much a point defect lowers the lattice thermal conductivity", "of": {"defect": "N on O's site", "site": "2b (0.3333, 0.6667, 0.3793)", "charge": -1, "unpaired_electrons": 0, "guest's_distance_from_that_site_in_r²SCAN_Å": 0.01, "masses_amu": {"N": 14.0, "O": 16.0}, "1e20_per_cm3_as_percent_of_the_atoms": 0.12}, "series": ["Defects on O's site in ZnO, at a charge of −1, as scatterers of heat", "N on O's site in ZnO, at each charge, as a scatterer of heat", "N on O's site in different crystals, at a charge of −1, as a scatterer of heat"], "method": {"programs": "VASP 6.6.1 for the forces, phono3py 4.13 for three-phonon scattering and the Boltzmann equation, FourPhonon 1.3 for four-phonon scattering, and our own scripts for the sum over the three lowest branches, isotope scattering (by Tamura's formula), relaxations, force constants and T-matrix", "steps": ["The defect's spin and starting structure were taken from a separate search of ours in VASP, among several structures. By that search's energies in r²SCAN, set against HSE06's band edges, this is its stable charge for Fermi levels from 1.57 to 2.54 eV above the valence-band top, in a gap of 2.54 eV.", "It was relaxed in r²SCAN in supercells of 72 and 192 sites, and from r²SCAN's structure in HSE06 and in PBEsol in 72, each at that method's own lattice constants, in a uniform background charge. Since one k-point can distort a defect in the small supercell, r²SCAN relaxed it there with 3 symmetric ones, and the force that one alone then leaves was taken out of the other two methods' relaxations. Its distances and stretching constants are given for the large supercell in r²SCAN, and for the small one in the other two.", "In each of those, force constants were calculated for the guest and its first neighbours, and for any far-moved or spin-bearing atoms and their neighbours, by moves of ±0.02 Å, with symmetry used for equivalent atoms. In r²SCAN's small supercell that was done for the nearest 18 atoms, out to about the second neighbours, and every method takes the outer ones' part from there. HSE06 and PBEsol take the change from the small supercell to the large one from r²SCAN. Further out, to about 9 Å, the change in the force constants comes from the defect's strain and the pure crystal's third-order constants.", "Each phonon's rate of scattering is the T-matrix's, which holds to all orders for one defect in an endless crystal (after Mingo and others, 2010). It's averaged over the defect's orientations, multiplied by the concentration, and added to the phonon's other rates. A rate that is given for a frequency is a weighted mean over the phonons within about 12% of it, each scaled to it as the fourth power (or within about 20% and as the square, for the pure crystal's). So near a sharp resonance it can be far from the rate at that very frequency. Mass and bonds interfere, so their separate parts don't add up to the whole. A resonance here is a frequency at which one scattering channel's phase shift rises through an odd multiple of π/2, where that channel scatters as strongly as it can. It may be sharp or very broad, and is counted only if the shift goes on by at least 0.1π before it falls back. The shifts are found with the crystal's spectrum smoothed over about 0.2% of its highest frequency, so a resonance that needs a sharper feature of that spectrum, such as a flat band's edge, isn't counted. In 200 tests on coarser grids of frequencies and wavevectors, 96% gave the same result within 3%. In the others the lowest resonance moved by up to 60%, or was found on only one grid.", "The pure crystal was relaxed in each method, at 0 K and with no thermal expansion. HSE06's was relaxed in r²SCAN with the hybrid's change in the forces and stress added, as found in a supercell of 72 atoms.", "Its harmonic force constants come from moving each atom by ±0.02 Å, in r²SCAN in a supercell of 192 atoms. HSE06's and PBEsol's are those, plus the method's own difference from r²SCAN in 72 atoms. Each supercell has one k-point, away from Γ, and a cutoff of 420 eV. The dipoles' long-range part has VASP's Born charges in PBEsol, and the electronic permittivity in r²SCAN from our DFT code. It's multiplied by 1.09 in HSE06 and 0.88 in PBEsol, as fitted to their distant force constants.", "Its third- and fourth-order constants were fitted to the forces in small, randomly shaken supercells, in r²SCAN and in PBEsol. HSE06 has no fit of its own. It takes r²SCAN's, with the third order multiplied by 0.94, the ratio of the two methods' cubic forces in one shaken supercell.", "The conductivity is the lattice's alone, with three-phonon, four-phonon and natural isotope scattering, and is a mean over directions unless one is named. Relaxation times were summed over a mesh of 10,625 wavevectors, except in the three lowest branches, which our own script summed over 6,000 distinct ones that crowd towards Γ. There the three- and four-phonon rates are interpolated, with the three-phonon ones near Γ calculated on meshes two and four times as fine. For longer waves than were calculated, both are taken to fall as the square of the frequency. What the full solution of the Boltzmann equation adds to the relaxation times' result was taken from a mesh of 2,025 wavevectors, and the tunnelling between branches was added."], "known_error": "This method missed our pass mark against measurements at 300 K. For 11 impurities that give few free carriers, r²SCAN's added thermal resistivity is typically off by a factor of 1.6, either way, where the mark was 1.5. The worst three are off by 2.5 to 3, and the conductivity itself typically by 22%. Of 21 pairs of their samples that differ clearly, 15 are in the right order. A twelfth impurity gave no result. No oxide is in that check. It's much worse for dopants that give free carriers. For five in Si, 3C-SiC and GaN, the measured added resistivity is typically four times r²SCAN's, and can be far more, probably because the carriers' own scattering is left out. So these values aren't those of a crystal with that many free carriers. The change in the force constants is cut off beyond the nearest atoms, in every method alike. Against r²SCAN's own forces for a frozen sound wave, on ten dopants, that put the bonds' part of the scattering off by about 10% in the middle of the acoustic band, and by a typical factor of 1.5 (2.7 at worst) at the lowest frequencies tested, either way. Against published calculations of 12 defects, r²SCAN's added resistivity is within 40% for nine. For three shallow dopants it's about two to four times smaller than theirs, which we haven't explained."}, "results": {"r²SCAN": {"mean_conductivity_at_300_K_without_free_carriers_W_per_m_K": {"pure": 45.6, "1e17 per cm³": 45.6, "1e18 per cm³": 45.6, "1e19 per cm³": 45.3, "1e20 per cm³": 42.9, "1e21 per cm³": 30.6}, "defects_per_cm3_that_lower_it_by": {"a tenth": 1.8e+20, "half": "over 1e21"}, "with_1e20_defects_per_cm3": {"fall_at_300_K_percent": 6.0, "added_thermal_resistivity_at_300_K_m_K_per_kW": 1.4, "conductivity_at_300_K_with_part_of_the_scattering_W_per_m_K": {"the change of mass alone": 45.6, "the change of the bonds alone": 42.8}, "other_conductivities_W_per_m_K": {"across c, at 300 K": {"pure": 44.1, "with_defects": 41.6}, "along c, at 300 K": {"pure": 48.6, "with_defects": 45.4}, "at 200 K": {"pure": 77.9, "with_defects": 70.7}, "at 400 K": {"pure": 31.5, "with_defects": 30.2}, "at 600 K": {"pure": 18.9, "with_defects": 18.4}, "with boundaries that limit free paths to 20 nm, at 300 K": {"pure": 11.0, "with_defects": 10.6}, "with boundaries that limit free paths to 100 nm, at 300 K": {"pure": 22.2, "with_defects": 21.0}, "with boundaries that limit free paths to 1000 nm, at 300 K": {"pure": 36.3, "with_defects": 34.1}}, "below_which_half_of_the_heat_is_carried_by_relaxation_times_at_300_K": {"frequency_THz": {"pure": 2.4}, "free_path_nm": {"pure": 98}}, "mean_scattering_rates_of_phonons_at_300_K_per_ns": {"1.5 THz": {"by_the_defects": 0.29, "by_their_mass_alone": 0.00073, "by_their_bonds_alone": 0.3, "in_the_pure_crystal": 14}, "2 THz": {"by_the_defects": 0.81, "by_their_mass_alone": 0.0022, "by_their_bonds_alone": 0.84, "in_the_pure_crystal": 22}, "3 THz": {"by_the_defects": 11, "by_their_mass_alone": 0.018, "by_their_bonds_alone": 11, "in_the_pure_crystal": 72}, "4 THz": {"by_the_defects": 7.3, "by_their_mass_alone": 0.016, "by_their_bonds_alone": 7.2, "in_the_pure_crystal": 120}}}, "lowest_resonance": "none up to 5.8 THz, below which over 90% of the pure crystal's heat is carried", "the_guest's_neighbours": [{"to": "4 Zn", "distance_Å": 1.91, "stretching_constant_eV_per_Å2": 10.8}], "O's_neighbours_in_the_pure_crystal": [{"to": "3 Zn", "distance_Å": 1.97, "stretching_constant_eV_per_Å2": 6.0}, {"to": "1 Zn", "distance_Å": 1.98, "stretching_constant_eV_per_Å2": 5.6}], "principal_stiffnesses_against_moving_that_atom_alone_eV_per_Å2": {"N": [18.2, 19.2, 19.2], "O in the pure crystal": [12.5, 13.2, 13.2]}}, "HSE06": {"mean_conductivity_at_300_K_without_free_carriers_W_per_m_K": {"pure": 51.5, "1e17 per cm³": 51.5, "1e18 per cm³": 51.5, "1e19 per cm³": 51.2, "1e20 per cm³": 48.5, "1e21 per cm³": 35.0}, "defects_per_cm3_that_lower_it_by": {"a tenth": 1.8e+20, "half": "over 1e21"}, "with_1e20_defects_per_cm3": {"fall_at_300_K_percent": 5.9, "added_thermal_resistivity_at_300_K_m_K_per_kW": 1.2, "conductivity_at_300_K_with_part_of_the_scattering_W_per_m_K": {"the change of mass alone": 51.5, "the change of the bonds alone": 48.4}, "other_conductivities_W_per_m_K": {"across c, at 300 K": {"pure": 50.4, "with_defects": 47.7}, "along c, at 300 K": {"pure": 53.7, "with_defects": 50.2}, "at 200 K": {"pure": 88.8, "with_defects": 80.8}, "at 400 K": {"pure": 35.4, "with_defects": 33.9}, "at 600 K": {"pure": 21.1, "with_defects": 20.5}, "with boundaries that limit free paths to 20 nm, at 300 K": {"pure": 11.0, "with_defects": 10.6}, "with boundaries that limit free paths to 100 nm, at 300 K": {"pure": 22.6, "with_defects": 21.4}, "with boundaries that limit free paths to 1000 nm, at 300 K": {"pure": 39.1, "with_defects": 36.7}}, "below_which_half_of_the_heat_is_carried_by_relaxation_times_at_300_K": {"frequency_THz": {"pure": 2.3}, "free_path_nm": {"pure": 140}}, "mean_scattering_rates_of_phonons_at_300_K_per_ns": {"1.5 THz": {"by_the_defects": 0.23, "by_their_mass_alone": 0.00064, "by_their_bonds_alone": 0.24, "in_the_pure_crystal": 11}, "2 THz": {"by_the_defects": 0.65, "by_their_mass_alone": 0.0019, "by_their_bonds_alone": 0.68, "in_the_pure_crystal": 18}, "3 THz": {"by_the_defects": 9.7, "by_their_mass_alone": 0.014, "by_their_bonds_alone": 10, "in_the_pure_crystal": 66}, "4 THz": {"by_the_defects": 8.8, "by_their_mass_alone": 0.015, "by_their_bonds_alone": 8.7, "in_the_pure_crystal": 130}}}, "lowest_resonance": "none up to 5.7 THz, below which over 90% of the pure crystal's heat is carried", "the_guest's_neighbours": [{"to": "3 Zn", "distance_Å": 1.91, "stretching_constant_eV_per_Å2": 10.6}, {"to": "1 Zn", "distance_Å": 1.92, "stretching_constant_eV_per_Å2": 10.0}], "O's_neighbours_in_the_pure_crystal": [{"to": "3 Zn", "distance_Å": 1.98, "stretching_constant_eV_per_Å2": 5.6}, {"to": "1 Zn", "distance_Å": 1.99, "stretching_constant_eV_per_Å2": 5.2}], "principal_stiffnesses_against_moving_that_atom_alone_eV_per_Å2": {"N": [17.9, 19.4, 19.4], "O in the pure crystal": [12.5, 13.2, 13.2]}}, "PBEsol": {"mean_conductivity_at_300_K_without_free_carriers_W_per_m_K": {"pure": 44.0, "1e17 per cm³": 44.0, "1e18 per cm³": 43.9, "1e19 per cm³": 43.7, "1e20 per cm³": 41.5, "1e21 per cm³": 30.2}, "defects_per_cm3_that_lower_it_by": {"a tenth": 1.9e+20, "half": "over 1e21"}, "with_1e20_defects_per_cm3": {"fall_at_300_K_percent": 5.6, "added_thermal_resistivity_at_300_K_m_K_per_kW": 1.4, "conductivity_at_300_K_with_part_of_the_scattering_W_per_m_K": {"the change of mass alone": 43.9, "the change of the bonds alone": 41.5}, "other_conductivities_W_per_m_K": {"across c, at 300 K": {"pure": 42.8, "with_defects": 40.5}, "along c, at 300 K": {"pure": 46.3, "with_defects": 43.5}, "at 200 K": {"pure": 75.2, "with_defects": 68.7}, "at 400 K": {"pure": 30.4, "with_defects": 29.2}, "at 600 K": {"pure": 17.9, "with_defects": 17.5}, "with boundaries that limit free paths to 20 nm, at 300 K": {"pure": 10.4, "with_defects": 9.95}, "with boundaries that limit free paths to 100 nm, at 300 K": {"pure": 20.8, "with_defects": 19.7}, "with boundaries that limit free paths to 1000 nm, at 300 K": {"pure": 34.5, "with_defects": 32.5}}, "below_which_half_of_the_heat_is_carried_by_relaxation_times_at_300_K": {"frequency_THz": {"pure": 2.2}, "free_path_nm": {"pure": 110}}, "mean_scattering_rates_of_phonons_at_300_K_per_ns": {"1.5 THz": {"by_the_defects": 0.26, "by_their_mass_alone": 0.00077, "by_their_bonds_alone": 0.27, "in_the_pure_crystal": 13}, "2 THz": {"by_the_defects": 0.74, "by_their_mass_alone": 0.0024, "by_their_bonds_alone": 0.76, "in_the_pure_crystal": 22}, "3 THz": {"by_the_defects": 9.5, "by_their_mass_alone": 0.019, "by_their_bonds_alone": 9.6, "in_the_pure_crystal": 77}, "4 THz": {"by_the_defects": 7.1, "by_their_mass_alone": 0.015, "by_their_bonds_alone": 6.9, "in_the_pure_crystal": 120}}}, "lowest_resonance": "none up to 5.6 THz, below which over 90% of the pure crystal's heat is carried", "the_guest's_neighbours": [{"to": "4 Zn", "distance_Å": 1.9, "stretching_constant_eV_per_Å2": 10.3}], "O's_neighbours_in_the_pure_crystal": [{"to": "4 Zn", "distance_Å": 1.97, "stretching_constant_eV_per_Å2": 5.6}], "principal_stiffnesses_against_moving_that_atom_alone_eV_per_Å2": {"N": [17.3, 18.3, 18.3], "O in the pure crystal": [12.1, 12.6, 12.6]}}}, "agreement": "At 300 K, 1e20 of these defects per cm³ lower the mean conductivity by 6% in r²SCAN, 5.9% in HSE06 and 5.6% in PBEsol. So the methods agree closely on the added resistivity, whose largest value is 1.15 times the smallest. Beside that of the O that it replaces, the guest's mean stiffness is 45% higher in r²SCAN, 46% higher in HSE06 and 45% higher in PBEsol. In every method the change of the bonds alone scatters more than that of mass. None of them has a resonance in the range that was searched.", "structure": {"host": {"cell_in_Å": {"r²SCAN": {"a": 3.241, "c": 5.22}, "HSE06": {"a": 3.255, "c": 5.244}, "PBEsol": {"a": 3.236, "c": 5.225}}, "sites_in_r²SCAN": [["Zn", "2b", 0.3333, 0.6667, -0.0003], ["O", "2b", 0.3333, 0.6667, 0.3793]], "starting_structure": "a measured one from the Crystallography Open Database"}, "the_guest's_place_in_r²SCAN_as_fractions_of_the_cell": [0.332, 0.666, 0.381], "nearby_atoms_in_r²SCAN_in_Å_from_the_guest_with_x_along_a_and_y_in_the_plane_of_a_and_b": [["N", 0.0, 0.0, 0.0], ["Zn", 1.57, -0.9, 0.6], ["Zn", 0.0, 1.81, 0.6], ["Zn", -1.57, -0.91, 0.6], ["Zn", 0.0, 0.0, -1.92], ["Zn", 0.0, 0.0, 3.16], ["O", 0.0, 1.9, 2.63], ["O", -1.64, -0.95, 2.63], ["O", 1.65, -0.95, 2.63], ["O", 1.63, -0.94, -2.67], ["O", -1.62, -0.94, -2.67], ["O", -1.62, 2.84, -0.01], ["O", 0.0, 1.88, -2.67], ["O", 1.64, -2.82, -0.01], ["O", 3.27, -0.01, -0.01], ["O", 1.63, 2.84, -0.01], ["O", -3.27, -0.01, -0.01], ["O", -1.64, -2.83, -0.01]]}, "notes": {"on all the methods": ["These values are for this defect alone, spread at random, with no clusters or precipitates. The higher concentrations may be far more than the crystal can dissolve.", "A charged defect comes with free carriers or with other defects that balance its charge, and their own scattering is left out, as is any heat that carriers conduct. For a shallow dopant, the free carriers can scatter more than the dopant does.", "The charge's pull on the ions is included only within the supercell. In 16 tests in r²SCAN, carrying it on to 11 Å by Coulomb's law typically raised the added resistivity by about 10% (from −4 to +21%), so it's probably a little low here, unless other charges screen that pull. The rates at the lowest frequencies typically rose by half, and at most nearly threefold, while some others fell. In 56 more tests it moved the lowest resonance by over 10% in about a tenth, and at most by a factor of two.", "Spin–orbit coupling is left out.", "In r²SCAN, the added resistivity at 1e20 per cm³ changes by 3.3% without the finest mesh of wavevectors, by relaxation times, and by 1.1% if the second neighbours' own force constants come from the strain alone.", "The pure crystal's own force constants and scattering rates were calculated once beforehand, in 715 core-hours, which the runs below leave out.", "VASP prints its BRMIX warning once in a charged cell's first, rough run, since that starts from neutral atoms' density. That one is harmless."]}, "run_times": ["r²SCAN relaxation in VASP, 3 runs (72 to 192 atoms): 1,212 to 3,709 s each on 32 vCPUs (AMD EPYC).", "r²SCAN relaxation in VASP (72 atoms): 165 s on 16 vCPUs (AMD EPYC).", "r²SCAN force constants in VASP, 2 runs (72 atoms): 2,054 to 2,367 s each on 16 vCPUs (AMD EPYC, Intel Xeon).", "the change in the force constants, and the supercell's stability, 8 runs: 1 to 3 s each on 4 vCPUs (AMD EPYC, Intel Xeon).", "r²SCAN force constants in VASP, 3 runs (192 atoms): 2,281 to 3,623 s each on 32 vCPUs (AMD EPYC, Intel Xeon).", "the T-matrix, and the Boltzmann equation in phono3py, 3 runs: 184 to 243 s each on 16 vCPUs (AMD EPYC).", "the scattering's phase shifts, for any resonances, 3 runs: 60 to 67 s each on 16 vCPUs (AMD EPYC, Intel Xeon).", "HSE06 relaxation in VASP (72 atoms): 536 s on 32 vCPUs (AMD EPYC).", "HSE06 force constants in VASP, 3 runs (72 atoms): 1,365 to 2,107 s each on 32 vCPUs (AMD EPYC).", "PBEsol relaxation in VASP (72 atoms): 196 s on 16 vCPUs (AMD EPYC).", "PBEsol force constants in VASP (72 atoms): 1,080 s on 16 vCPUs (AMD EPYC)."]}